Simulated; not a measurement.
{"formula": "Ni(OH)2", "space_group": "P-3m1", "property": "surface energy and band edges", "of": {"face": "(0 0 0 1)", "termination": "H, with O at 0.96 Å beneath it as cut"}, "method": {"name": "r²SCAN+U+rVV10 (U = 2.4 eV on Ni) on a slab, with HSE06 for the band edges that are marked so", "program": "dft", "known_error": "Magnets with a gap are untested, and on ten faces of other crystals ionisation energies were on average 0.8 eV too low in r²SCAN and 0.4 eV off in HSE06, and up to 1.7 and 1.1 too low. No slab in those tests had a U."}, "notes": ["The slab was started in the crystal's magnetic order, and no other was tried at the face.", "The band edges are the crystal's own, and leave out the face's states in the gap.", "Layers, chains or molecules can stay where the learned potential left them, with forces under the limit, so the outer atoms' moves are unsure.", "The moments are sizes, for each element's outermost atoms, however deep those lie. Each is within a sphere whose radius is about 0.4 of its atom's shortest bond, so a change in that bond at the face changes the value by that alone.", "The cut breaks no bond between nearest neighbours.", "With a U, the d or f electrons at a face may have several states, and no other was sought.", "The slab is bare and stoichiometric. A learned potential (PET-OMat) chose its cut and starting positions, from which r²SCAN+U+rVV10 relaxed it, with its middle held. A reconstruction may have been missed.", "The remaining notes are on the crystal's structure and ground state.", "In our tests on oxides of divalent Mn or Ni, the gap in r²SCAN with a U was mostly too narrow, by up to 1.8 eV.", "r²SCAN+U+rVV10 can choose the wrong magnetic order, or give one to a crystal that really has none."], "caution": "Some of these results are doubtful; see the notes after them.", "values": {"surface_energy_J_per_m2": 0.35, "cleavage_energy_meV_per_A2": 43.9, "ionisation_energy_eV": 3.51, "electron_affinity_eV": -0.15, "ionisation_energy_hse06_eV": 4.17, "electron_affinity_hse06_eV": -0.7, "gap_at_face_eV": 2.7, "empty_surface_states_below_conduction_bottom_eV": 0.96, "tensile_surface_stress_averaged_over_directions_N_per_m": 0.3, "outer_atoms_move_out_from_slab_middle_A": {"H": -0.01}, "moment_within_spheres_of_topmost_atoms_μB": {"Ni": 1.72}, "their_moment_within_spheres_in_the_crystal_μB": {"Ni": 1.72}}, "structure": {"cell": {"a": 3.124, "c": 4.474}, "sites": [["Ni", "1a", 0, 0, 0], ["O", "2d", "1/3", "2/3", 0.2267], ["H", "2d", "1/3", "2/3", 0.4421]], "relaxed_in": "r²SCAN+U+rVV10 (U = 2.4 eV on Ni)", "starting_structure": "a calculated one from the Materials Project", "slab": {"atoms": 30, "thickness_A": 26.8, "surface_cell": {"a": 3.12, "b": 3.12, "gamma": 120.0}}}, "ground_state": {"method": "r²SCAN+U+rVV10", "program": "dft", "energy_above_hull_meV_per_atom": 0, "magnetic_order": "antiferromagnetic"}, "notes_on_the_results": {"notes": ["The lowest of the face's empty states lies only 0.81 eV under the vacuum level, and so may reach well outside the face."]}, "run_times": {"this_property": ["The learned potential PET-OMat, first guess at the structure, which DFT may not use (10 atoms): 14 s on 4 vCPUs (AMD EPYC).", "The learned potential PET-OMat, screening and relaxations of candidate slabs, 3 runs (at most 96 atoms): from 3.0 min (1 face) to 6.3 min (12 faces) on 16 vCPUs (AMD EPYC), summing to 14 min.", "r²SCAN+U+rVV10 relaxation in a fixed cell, 8 runs (spin-polarised, cell with vacuum): from 9 s (20 atoms, 36 k-points, 4 steps) to 89 s (120 atoms, 6 k-points, 4 steps) on 16 vCPUs (AMD EPYC), summing to 6.2 min.", "r²SCAN+U+rVV10 single point, 4 runs (spin-polarised): from 7 s (10 atoms, 147 k-points) to 15 s (20 atoms, 49 k-points, cell with vacuum) on 4 vCPUs, summing to 44 s.", "r²SCAN+U+rVV10 single point, 11 runs (spin-polarised): from 9 s (30 atoms, 49 k-points, cell with vacuum) to 1.9 min (120 atoms, 14 k-points, cell with vacuum) on 16 vCPUs, summing to 7.7 min.", "r²SCAN+U+rVV10 single point with band energies, 4 runs (spin-polarised, cell with vacuum): from 13 s (30 atoms, 49 k-points, bands at 19 k-points) to 3.8 min (120 atoms, 14 k-points, bands at 16 k-points) on 16 vCPUs (AMD EPYC), summing to 6.9 min.", "r²SCAN+U+rVV10 single point with band energies, 2 runs (10 atoms, bands at 1 k-point, spin-polarised): 7 s (144 k-points) and 8 s (72 k-points) on 4 vCPUs (AMD EPYC).", "HSE06 single point with band energies (10 atoms, 72 k-points, bands at 1 k-point, spin-polarised): 8 s on 16 vCPUs (AMD EPYC).", "HSE06 single point, 4 runs (spin-polarised, cell with vacuum): from 34 s (20 atoms, 16 k-points) to 3.7 min (80 atoms, 4 k-points) on 16 vCPUs (AMD EPYC), summing to 9.2 min.", "Together these used 12 vCPU-hours.", "These runs were for 4 cuts of its faces together."]}}